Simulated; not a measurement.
{"formula": "CoO", "space_group": "P6_3mc", "property": "electronic permittivity and Born charges", "method": {"name": "HSE06 perturbation theory, with the ions held, on the structure from r²SCAN+U (U = 2.3 eV on Co), in its magnetic order and averaged over that order's domains", "program": "dft", "known_error": "In our tests of HSE06 on 15 magnetic insulators, beside four in which it gave no value or didn't finish, the electronic permittivity was typically 6% from the measured one, and no crystal's mean error was much over 10%, except in two compounds of Eu, whose values were 20 and 51% too high."}, "notes": ["The indices and the reflectance, at normal incidence, hold well below the gap and above the vibrations, and the polarisability is by Clausius and Mossotti's relation. A single permittivity is a mean over directions, and the single index and the reflectance follow from the mean electronic permittivity. The principal indices are listed lowest first, and the birefringence is their spread.", "Tensors have x along a and y in the plane of a and b, and a Born tensor is that of the atom at its site's listed position, with a row for each direction of the field.", "The structure's stability wasn't tested in HSE06.", "The remaining notes are on the crystal's structure and ground state.", "A non-collinear magnetic order, of which none was calculated, may be lower.", "In our tests on oxides, the gap in r²SCAN with a U missed measured ones by 0.5 eV on average, and was about as often too wide as too narrow.", "r²SCAN+U can choose the wrong magnetic order, or give one to a crystal that really has none."], "caution": "Some of these results are doubtful; see the notes after them.", "values": {"electronic_permittivity": 4.28, "refractive_index": 2.07, "principal_refractive_indices": [2.057, 2.074, 2.074], "birefringence": 0.018, "reflectance_below_the_gap": 0.121, "electronic_polarisability_Å3_per_formula_unit": 2.98, "electronic_permittivity_tensor": [[4.3, 0, 0], [0, 4.3, 0], [0, 0, 4.23]], "born_charges_e": [{"site": "Co", "mean": 2.07, "tensor": [[2.07, 0, 0], [0, 2.07, 0], [0, 0, 2.06]]}, {"site": "O", "mean": -2.07, "tensor": [[-2.07, 0, 0], [0, -2.07, 0], [0, 0, -2.06]]}]}, "measured": ["Measured on CoO (Fm-3m): electronic permittivity 5.3 (295 K).", "Measured on CoO (rocksalt, paramagnetic, Fm-3m): electronic permittivity 5 (single crystal, 300 K, infrared reflectivity fit up to 2000 cm-1).", "Measured on CoO (B1, Fm-3m): refractive index 2.33 (at 589 nm).", "Measured on CoO (Fm-3m): refractive index 2.3 (at 589 nm)."], "structure": {"cell": {"a": 3.246, "c": 5.233}, "sites": [["Co", "2b", "1/3", "2/3", 0], ["O", "2b", "1/3", "2/3", 0.3799]], "relaxed_in": "r²SCAN+U (U = 2.3 eV on Co)", "starting_structure": "a calculated one from the Materials Project"}, "ground_state": {"method": "r²SCAN+U", "program": "dft", "energy_above_hull_meV_per_atom": 0, "magnetic_order": "antiferromagnetic"}, "notes_on_the_results": {"notes": ["Where the gap without exact exchange is narrow or closed, as it is here, HSE06's electronic permittivity can be far off.", "The remaining notes are on the crystal's structure and ground state.", "The lowest calculated mixture of competing phases rests on the fitted energy of Co, with which that metal's compounds are usually off by 0.1 eV for each of its atoms, and seldom by over 0.3. Alloys and other metal-rich compounds of Co are left out in r²SCAN+U, and one of them might lower the mixture."]}, "run_times": {"this_property": ["HSE06 single point (16 atoms, 48 k-points, spin-polarised): 4.3 min on 16 vCPUs (AMD EPYC).", "HSE06 DFPT permittivity and Born charges with their ground state (16 atoms, 48 k-points, 192-point k-mesh for the field's response in a reduced basis, 18-point k-mesh for the exact exchange in that response, spin-polarised): 84 min on 32 vCPUs (AMD EPYC).", "Together these used 46 vCPU-hours."]}}